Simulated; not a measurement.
{"formula": "TiO2", "space_group": "Pbcn", "property": "point defect", "of": {"defect": "Cr on Ti's site"}, "method": {"name": "r²SCAN supercell at one k-point, searched from several starting structures in PBEsol, corrected for its size, and set against HSE06's band edges", "program": "VASP 6.6.1, with our DFT code for the band edges and the permittivity, and pydefect 0.10.1 for the correction", "known_error": "Twenty-nine levels of Ti to Cu, nearly all in tetrahedral semiconductors, were 0.2 eV from measured ones on average, but both in gaps of over 3.5 eV were 0.8 too high; formation energies were 0.5 eV off for Schottky and Frenkel pairs, nearly all in halides, and a like calculation of neutral oxygen vacancies was 0.8 eV off."}, "notes": ["Charges from +2 to −2 were calculated, in a supercell of 96 atoms whose images lie 10.6 Å apart. There, at one mean-value k-point, away from Γ, VASP relaxed 25 defect structures with PBEsol, and then, with r²SCAN, the best at each charge that the defect held. A relaxation stops, often at its first step in the second functional, once it is predicted to gain under 4 meV more in the first or 8 meV in the second, and that gain is counted. One that runs out of steps may have up to 50 meV left. The size correction (after Kumagai and Oba) uses a static permittivity of 31 to 88 by axis.", "Where Cr has a partly filled d or f shell, its levels are less sure, since r²SCAN misplaces such a shell.", "The remaining notes are on the crystal's structure and ground state.", "A real form can lie above another if it is made at high pressure or temperature. DFT can also misrank two forms, as r²SCAN puts rutile above anatase, and hcp Co above bcc.", "In a wide-gap oxide of Ti, V, Nb, Ta, Mo or W, the gap in r²SCAN is typically 0 to 15% below the measured edge of absorption, by our tests."], "caution": "Some of these results are doubtful; see the notes after them.", "structure": {"cell": {"a": 4.545, "b": 5.513, "c": 4.894}, "sites": [["Ti", "4c", 0, 0.1757, 0.25], ["O", "8d", 0.2289, 0.1182, 0.5808]], "relaxed_in": "r²SCAN", "starting_structure": "a measured one from the Crystallography Open Database"}, "values": {"host_band_gap_eV": 4.19, "stable_charges": [2, 1, 0, -1], "transition_levels": [{"charges": "+2/+1", "above_valence_band_eV": 1.43, "below_conduction_band_eV": 2.76}, {"charges": "+1/0", "above_valence_band_eV": 1.57, "below_conduction_band_eV": 2.62}, {"charges": "0/-1", "above_valence_band_eV": 1.9, "below_conduction_band_eV": 2.29}], "formation_energy_with_fermi_level_at_valence_band_top_eV": {"+2": -2.54, "+1": -1.11, "0": 0.46, "-1": 2.36}, "formation_energy_with_fermi_level_in_mid_gap_eV": 0.27, "growth_for_these_energies": {"favours_the_defect": "most", "chemical_potentials_from_elements_at_0_K_eV": {"Cr": -4.44, "Ti": -7.76}, "in_equilibrium_with": ["O₂ gas at 1000 K and 1 bar", "solid Cr₂O₃ from the Materials Project"]}, "unpaired_electrons": {"+2": 0, "+1": 1, "0": 2, "-1": 3}, "capture_of_a_carrier": {"charge_before": 0, "captures": "electron", "zero_phonon_line_eV": 2.29, "relaxation_energy_eV": 0.81, "mean_phonon_energy_meV": 78, "huang_rhys_factor": 10.4, "classical_barrier_to_nonradiative_capture_eV": 0.68, "emission_peak_if_radiative_eV": 1.48, "emission_width_at_300_K_eV": 0.62}}, "ground_state": {"method": "r²SCAN", "program": "our DFT code", "energy_above_hull_meV_per_atom": 8, "magnetic_order": "none"}, "notes_on_the_results": {"notes": ["Aligned by the mean electrostatic potential, HSE06's valence-band top lies 0.61 eV below r²SCAN's, and its conduction-band bottom 0.56 eV above r²SCAN's, whose gap is 3.02 eV with the supercell's settings. Unless it is said below, a deep level stays put while those edges move, so its depth changes by that edge's shift.", "At a charge of +2, it has 6 O at 1.66 to 2.07 Å, where Ti had 6 O at 1.87 to 2.10 Å. At a charge of +1, with one unpaired electron and 79% of the atoms' spin on one Cr, it has 6 O at 1.66 to 2.07 Å, where Ti had 6 O at 1.87 to 2.10 Å. At a charge of 0, with two unpaired electrons and 86% of the atoms' spin on one Cr, it has 6 O at 1.84 to 1.99 Å, where Ti had 6 O at 1.87 to 2.10 Å. At a charge of −1, with three unpaired electrons and 93% of the atoms' spin on one Cr, it has 6 O at 1.96 to 1.99 Å, where Ti had 6 O at 1.87 to 2.10 Å.", "At a charge of 0 the defect can capture an electron from the conduction-band bottom, which frees 2.29 eV. The atoms then move, by 1.2 amu^½ Å in mass-weighted distance, and give 0.81 eV to phonons, so the emission peaks at 1.48 eV. Of that relaxation, 0.27 eV is the correction for the cell's size, mostly for the ions' polarisation beyond it. The motion and its forces are only those within the cell. By the forces that set off that motion, the phonons' mean energy is 78 meV, and so the Huang–Rhys factor is 10. That makes the band 0.59 eV wide at half its height in the cold, and 0.62 eV at 300 K. The two states' parabolas cross 0.68 eV up, which is the classical barrier to capture without light. Any error in HSE06's gap passes into these energies. Stiff modes rule the phonons' mean energy, so the Huang–Rhys factor is a lower bound. This isn't the light of a transition within Cr's own d or f shells, which wasn't calculated. The electron is taken from its band's edge, though by this method it first traps itself in this crystal, by 0.24 eV, which would lower the zero-phonon line by as much. In our tests in GaN, this method's emission peaks were 0.15 to 0.9 eV too low.", "With the Fermi level at the valence-band top, the formation energy is 8.27 eV at a charge of −2. By these runs that charge is never stable, and in a larger cell the defect may not keep it.", "O₂ is taken as no richer than at 1000 K and 1 bar, and all else is at 0 K. With the Fermi level less than 1.27 eV above the valence-band top, or less than 1.83 eV below the conduction-band bottom, its energy is below zero, so it would form until it had pushed the Fermi level back.", "The charge +1 is stable by only 0.07 eV, which is within this method's error, so it may not be stable at all. Only the nearest neighbours are listed, so longer bonds may be left out. In such a compound of Ti, HSE06's gap may be too wide as well as too narrow, and the levels' depths err with it. The edges' error also passes into the formation energies of charged states, and of those with a shallow or localised carrier.", "The remaining notes are on the crystal's structure and ground state.", "The crystal lies 8 meV per atom above another structure of this formula, a measured one (COD 7206075) in space group I4_1/amd."]}, "run_times": {"this_property": ["Our DFT code, r²SCAN single point (12 atoms, 72 k-points): 7 s on 4 vCPUs (AMD EPYC).", "Our DFT code, HSE06 single point with band energies (12 atoms, 54 k-points, bands at 4 k-points): 35 s on 16 vCPUs (AMD EPYC).", "Our DFT code, r²SCAN single point with band energies (12 atoms, 192 k-points, bands at 4 k-points): 8 s on 4 vCPUs (AMD EPYC).", "Our DFT code, r²SCAN DFPT Γ-point phonons, permittivity and Born charges with their ground state (12 atoms, 72 k-points, further k-points of its own for the field's response): 19 s on 16 vCPUs (AMD EPYC).", "pydefect, finite-size charge corrections, 25 runs: 2 to 3 s each on 4 vCPUs (AMD EPYC), summing to 60 s.", "Its runs, timed or not, include those on the perfect crystal, and any on an element, but not those behind its hull of competing phases."]}}